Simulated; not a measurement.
{"conductor": "CuAl2 (θ phase)", "boundary": "(201)[010] symmetric tilt boundary", "disorientation_deg": 64, "series": ["The resistance of grain boundaries in CuAl2 (θ phase): symmetric tilt about [010]", "The resistance of grain boundaries in CuAl2 (θ phase): twins by 180° about the boundary's normal", "The resistance of the (201)[010] symmetric tilt boundary in θ phase conductors"], "method": "Landauer transmission at zero bias between two semi-infinite perfect crystals, from plane-wave PAW DFT in our DFT code, in r²SCAN, PBEsol and LAK (the meta-GGA of Lebeda, Aschebrock and Kümmel), all on one structure. The junction's potential comes from a slab of 234 atoms, with about 15 Å or more of each crystal, k-points that span 38 Å or more, a Gaussian smearing of 0.1 eV and no search for lower electronic states. The program then solved that slab again with Fermi–Dirac occupations at 300 K, on k-points that it chose for an error of 1% in the resistance (60 inequivalent ones in r²SCAN, where the table of runs counts the first run's). Each crystal's potential comes from a bulk run of its own. The plane waves fade out smoothly around 450 eV in r²SCAN, 360 eV in PBEsol and 570 eV in LAK. The conductance per area, G, is averaged over the electrons' energies at 300 K, with the atoms at rest, and is summed over 392 inequivalent k-points in r²SCAN, which the program refined. With G₁ and G₂ the perfect crystals' ballistic conductances, the specific resistance is 1/G − (1/G₁ + 1/G₂)/2, a formula that takes the arriving electrons' directions to be randomised. 1 fΩ m² is 10⁻¹⁵ Ω m².", "structure_found_by": "The clean boundary is flat, ordered and at 0 K. 628 trials on interatomic potentials, ranked by the learned potential PET-MAD, proposed its forms, at the crystal's own composition. r²SCAN relaxed the best in a periodic bicrystal, whose boundaries are about 13 Å apart, and this is the lowest that ended soundly, or the simplest that ties with it. It was then set between two perfect crystals at r²SCAN's lattice, which were held at the offset of that bicrystal's grains, and r²SCAN relaxed the 19 Å between them again, in a slab with about 7 Å or more of each.", "tests": "On 15 ordered grain boundaries in 11 conductors, 25 Å of each crystal in the slab changed the resistance by at most 0.5%. Relaxing a region about 10 Å thicker around each of those boundaries changed its resistance by at most 2%. As a second code, SIESTA with TBtrans repeated 200 of our smaller ordered boundaries in PBEsol, on the same structures and by the same formula. Of those, 95 had a guest, and 183 were drawn at random. It gave no result on 2 more. Our DFT code's whole resistance differed from SIESTA's by a median 1.3%, and by at most 20%.", "lab_check": "We found no usable measurement of the resistance of a boundary or fault in such a compound. On elemental metals' clean boundaries this method missed its lab check, as in earlier studies, since real polycrystals resisted up to several times as much.", "doubts": ["Some of these results are doubtful; see the notes after them."], "results": {"r²SCAN": {"specific_resistance_fOhm_m2": 0.885, "conductance_per_fOhm_m2": 0.5157, "perfect_crystal's_ballistic_conductance_per_fOhm_m2": 0.949, "percent_of_channels_reflected": 45.7, "program's_estimate_of_the_k_sum's_error_in_the_conductance_percent": 0.8}, "PBEsol": {"specific_resistance_fOhm_m2": 0.832, "conductance_per_fOhm_m2": 0.541, "perfect_crystal's_ballistic_conductance_per_fOhm_m2": 0.984, "percent_of_channels_reflected": 45.0, "program's_estimate_of_the_k_sum's_error_in_the_conductance_percent": 0.8}, "LAK": {"specific_resistance_fOhm_m2": 0.904, "conductance_per_fOhm_m2": 0.5055, "perfect_crystal's_ballistic_conductance_per_fOhm_m2": 0.931, "percent_of_channels_reflected": 45.7, "program's_estimate_of_the_k_sum's_error_in_the_conductance_percent": 0.7}}, "range_across_methods_as_percent_of_their_mean": 8.2, "resistivity_that_one_such_boundary_across_a_line_every_10_nm_would_add_uOhm_cm": {"r²SCAN": 8.85, "PBEsol": 8.32, "LAK": 9.04}, "copper_calculated_likewise": {"boundary": "Σ5 (210)[001] symmetric tilt boundary", "specific_resistance_fOhm_m2": {"r²SCAN": 0.142, "PBEsol": 0.14, "LAK": 0.146}, "this_boundary's_over_that": {"r²SCAN": 6.2, "PBEsol": 5.9, "LAK": 6.2}}, "the_boundary": {"about": "In r²SCAN, for the clean boundary in the periodic bicrystal. A bond joins unlike atoms within 3.2 Å. An atom is disturbed if its neighbours lie, as a root mean square, over a tenth of the shortest bond from their places in either grain. So small an energy is sensitive to the k-points. ", "lattice_constants_A": [6.001, 6.001, 4.8], "energy_J_m2": 0.226, "excess_volume_A3_per_A2": -0.03, "repeat's_area_A2": 67.9, "the_boundary's_plane_is": "a mirror", "disturbed_atoms_per_nm2": 32.4, "net_bonds_missing_per_nm2": 5.9, "shortest_distances_A": {"bicrystal": {"Al–Al": 2.65, "Al–Cu": 2.47, "Cu–Cu": 2.4}, "bulk": {"Al–Al": 2.7, "Al–Cu": 2.56, "Cu–Cu": 2.4}}}, "its_electrons": {"method": "r²SCAN", "percent_reflected_at_0.15_eV_below_the_Fermi_level_at_it_and_0.15_eV_above": [46, 46, 45], "least_and_most_Bader_charge_e": {"between_the_crystals": {"Al": [0.41, 1.24], "Cu": [-2.26, -1.72]}, "in_the_lower_crystal": {"Cu": -2.12, "Al": 1.05}}}, "structure": {"repeat_in_the_plane_A": [[6.0014, 0.0, 0.0], [0.0, 11.3211, 0.0]], "lower_crystal": {"fills_the_heights_below_A": 3.164, "vectors_A": [[6.0014, 0.0, 0.0], [0.0, 11.3211, 0.0], [-3.0007, -3.6256, 1.2722]], "atoms_A": [["Cu", 4.501, 2.83, 6.345], ["Cu", 4.501, 4.865, 7.617], ["Al", 8.457, 1.306, 6.519], ["Al", 3.545, 2.764, 8.715], ["Al", 5.457, 0.729, 7.443], ["Al", 6.546, 3.341, 7.791]]}, "atoms_between_A": [["Al", 3.542, 5.951, 3.624], ["Al", 2.46, 0.291, 3.624], ["Cu", 1.495, 4.437, 3.798], ["Cu", 4.507, 10.097, 3.798], ["Al", 3.536, 2.916, 3.98], ["Al", 2.466, 8.577, 3.98], ["Al", 0.541, 2.341, 4.89], ["Al", 5.46, 8.002, 4.89], ["Cu", 4.5, 0.817, 5.076], ["Cu", 1.502, 6.478, 5.076], ["Al", 0.543, 10.613, 5.241], ["Al", 5.458, 4.952, 5.241], ["Al", 2.464, 4.377, 6.16], ["Al", 3.537, 10.038, 6.16], ["Cu", 4.505, 2.856, 6.355], ["Cu", 1.497, 8.516, 6.355], ["Al", 2.446, 1.334, 6.499], ["Al", 3.555, 6.995, 6.499], ["Al", 0.536, 6.418, 7.435], ["Al", 5.465, 0.758, 7.435], ["Cu", 1.496, 10.56, 7.613], ["Cu", 4.506, 4.899, 7.613], ["Al", 5.436, 9.025, 7.767], ["Al", 0.566, 3.364, 7.767], ["Al", 2.462, 8.449, 8.686], ["Al", 3.54, 2.788, 8.686], ["Cu", 4.493, 6.939, 8.877], ["Cu", 1.508, 1.278, 8.877], ["Al", 3.548, 11.063, 9.055], ["Al", 2.453, 5.402, 9.055], ["Al", 0.423, 10.545, 9.897], ["Al", 5.579, 4.885, 9.897], ["Cu", 1.508, 3.296, 10.17], ["Cu", 4.493, 8.956, 10.17], ["Al", 0.528, 7.479, 10.358], ["Al", 5.473, 1.818, 10.358], ["Al", 2.524, 1.229, 11.222], ["Al", 3.478, 6.889, 11.222], ["Al", 3.626, 3.831, 11.356], ["Al", 2.375, 9.492, 11.356], ["Cu", 1.537, 5.341, 11.446], ["Cu", 4.464, 11.001, 11.446], ["Al", 0.763, 3.127, 12.69], ["Al", 5.238, 8.788, 12.69], ["Al", 0.558, 0.09, 12.69], ["Al", 5.443, 5.75, 12.69], ["Cu", 1.473, 7.538, 12.69], ["Cu", 4.529, 1.877, 12.69], ["Cu", 1.537, 5.341, 13.934], ["Cu", 4.464, 11.001, 13.934], ["Al", 3.626, 3.831, 14.024], ["Al", 2.375, 9.492, 14.024], ["Al", 2.524, 1.229, 14.158], ["Al", 3.478, 6.889, 14.158], ["Al", 0.528, 7.479, 15.022], ["Al", 5.473, 1.818, 15.022], ["Cu", 1.508, 3.296, 15.21], ["Cu", 4.493, 8.956, 15.21], ["Al", 0.423, 10.545, 15.482], ["Al", 5.579, 4.885, 15.482], ["Al", 2.453, 5.402, 16.325], ["Al", 3.548, 11.063, 16.325], ["Cu", 1.508, 1.278, 16.503], ["Cu", 4.493, 6.939, 16.503], ["Al", 2.462, 8.449, 16.694], ["Al", 3.54, 2.788, 16.694], ["Al", 0.566, 3.364, 17.613], ["Al", 5.436, 9.025, 17.613], ["Cu", 4.506, 4.899, 17.767], ["Cu", 1.496, 10.56, 17.767], ["Al", 5.465, 0.758, 17.945], ["Al", 0.536, 6.418, 17.945], ["Al", 3.555, 6.995, 18.881], ["Al", 2.446, 1.334, 18.881], ["Cu", 1.497, 8.516, 19.025], ["Cu", 4.505, 2.856, 19.025], ["Al", 3.537, 10.038, 19.22], ["Al", 2.464, 4.377, 19.22], ["Al", 5.458, 4.952, 20.139], ["Al", 0.543, 10.613, 20.139], ["Cu", 1.502, 6.478, 20.304], ["Cu", 4.5, 0.817, 20.304], ["Al", 5.46, 8.002, 20.49], ["Al", 0.541, 2.341, 20.49], ["Al", 2.466, 8.577, 21.4], ["Al", 3.536, 2.916, 21.4], ["Cu", 4.507, 10.097, 21.582], ["Cu", 1.495, 4.437, 21.582], ["Al", 2.46, 0.291, 21.756], ["Al", 3.542, 5.951, 21.756]], "upper_crystal": {"fills_the_heights_above_A": 22.215, "vectors_A": [[-6.0014, 0.0, 0.0], [0.0, -11.3211, 0.0], [3.0007, 3.6256, 1.2722]], "atoms_A": [["Cu", 1.5, 8.491, 19.035], ["Cu", 1.5, 6.456, 20.307], ["Al", -2.456, 10.015, 19.209], ["Al", 2.456, 8.557, 21.405], ["Al", 0.545, 10.592, 20.133], ["Al", -0.545, 7.98, 20.481]]}}, "notes_on_the_results": {"doubts": ["Its disturbed atoms lie in separate layers, or spread over more than 9 Å, so it may include a fault beside the named boundary, and its values are those of the whole."]}, "run_times": ["r²SCAN relaxation between two leads, in our DFT code (162 atoms): 11 s on one H200.", "r²SCAN transmission in our DFT code (234 atoms): 222 s on one H200.", "PBEsol transmission in our DFT code (234 atoms): 140 s on one H200.", "LAK transmission in our DFT code (234 atoms): 329 s on one H200."]}